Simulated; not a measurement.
{"formula": "Ni3AuSi6", "space_group": "R-3m", "property": "plasma frequency and Fermi velocity", "method": {"name": "r²SCAN", "program": "The DFT code and BoltzTraP2 26.3.1", "known_error": "In our tests on 28 metals, its plasma frequencies missed the measured ones by 13% in the median and were mostly too high, most of all in the magnets Fe and FeSn, at 1.7 and 2.6 times the measured."}, "notes": ["BoltzTraP2 interpolated the bands from 420 irreducible k-points. The sums over the Fermi surface are at 300 K, without spin–orbit coupling. The plasma frequency is Drude's, unscreened. All electrons are taken to have one mean free path λ, which isn't calculated. Correlations that make electrons heavier are left out."], "values": {"plasma_frequency_eV": 5.26, "rms_fermi_velocity_1e5_m_per_s": 9.89, "resistivity_times_mean_free_path_1e-16_ohm_m2": 17.8, "lowest_plasma_frequency_eV": 2.77, "highest_plasma_frequency_eV": 6.14, "resistivity_times_mean_free_path_along_best_axis_1e-16_ohm_m2": 13.1, "resistivity_times_mean_free_path_along_worst_axis_1e-16_ohm_m2": 62.3}, "structure": {"cell": {"a": 3.749, "c": 33.657}, "sites": [["Ni", "3a", 0, 0, 0], ["Ni", "6c", 0, 0, 0.4245], ["Au", "3b", 0, 0, 0.5], ["Si", "6c", 0, 0, 0.0697], ["Si", "6c", 0, 0, 0.2142], ["Si", "6c", 0, 0, 0.3574]], "relaxed_in": "r²SCAN", "starting_structure": "a calculated one from the Materials Project"}, "ground_state": {"method": "r²SCAN", "program": "dft", "energy_above_hull_meV_per_atom": 0, "magnetic_order": "none"}, "notes_on_the_results": {"notes": ["The plasma frequency is 6.14 eV in the ab plane and 2.77 along c, with a root mean square of 5.26.", "The resistivity times λ is 13.1 × 10⁻¹⁶ Ω m² in the ab plane and 62.3 along c, with a harmonic mean of 17.8."]}, "run_times": {"this_property": ["r²SCAN single point with band energies (10 atoms, 432 k-points, bands at 72 k-points): 19 s on 4 vCPUs (Intel Xeon).", "r²SCAN single point with band energies, 4 runs (10 atoms, 432 k-points): from 4 s (bands at 160 k-points) to 8 s (bands at 420 k-points) on 16 vCPUs (AMD EPYC), summing to 25 s.", "BoltzTraP2, band interpolation and Boltzmann transport, 3 runs (10 atoms, 6 bands): from 8 s (72 irreducible k-points) to 14 s (420 irreducible k-points) on 4 vCPUs (AMD EPYC), summing to 30 s.", "Together these used 9.9 vCPU-minutes."]}}